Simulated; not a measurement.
{"formula": "Ni2Pt3Zn", "space_group": "P4/mmm", "property": "surface energy and work function", "of": {"face": "(1 0 0)", "termination": "half a plane of Pt, with Ni2Zn at 1.38 Å beneath it as cut"}, "method": {"name": "r²SCAN on a slab", "program": "dft", "known_error": "In our r²SCAN tests on four faces of Fe and Ni, work functions were 0.25 to 1.0 eV too low, and Fe's mean surface energy matched measurement; other magnets' are untested."}, "notes": ["The slab was started in the crystal's magnetic order, and no other was tried at the face.", "The surface stress is rough: in our test on one face of a metal, it went from 0.8 to 1.9 N/m with the mesh and the thickness.", "The moments are sizes, for each element's outermost atoms, however deep those lie. Each is within a sphere whose radius is about 0.4 of its atom's shortest bond, so a change in that bond at the face changes the value by that alone.", "The cut leaves half of one plane on each side, and a face that ends in a whole plane can have very different values.", "The slab is bare and stoichiometric. A learned potential (PET-OMat) chose its cut and starting positions, from which r²SCAN relaxed it. A reconstruction may have been missed, and no other thickness was tried.", "The values leave out spin–orbit coupling.", "The remaining notes are on the crystal's structure and ground state.", "r²SCAN can give a metal moments that are too large, or that the real one lacks, and can choose the wrong order."], "caution": "The crystal's structure or ground state is in some doubt; see the notes after the results.", "structure": {"cell": {"a": 2.758, "c": 10.63}, "sites": [["Ni", "2g", 0, 0, 0.1636], ["Pt", "1c", 0.5, 0.5, 0], ["Pt", "2h", 0.5, 0.5, 0.328], ["Zn", "1b", 0, 0, 0.5]], "relaxed_in": "r²SCAN", "starting_structure": "a calculated one from the Alexandria database", "slab": {"atoms": 48, "thickness_A": 11.0, "surface_cell": {"a": 2.76, "b": 21.26, "gamma": 90.0}}}, "values": {"surface_energy_J_per_m2": 1.99, "work_function_eV": 4.53, "tensile_surface_stress_averaged_over_directions_N_per_m": 0.7, "outer_atoms_move_out_from_slab_middle_A": {"Pt": -0.21}, "moment_within_spheres_of_topmost_atoms_μB": {"Pt": 0.23, "Ni": 1.09}, "their_moment_within_spheres_in_the_crystal_μB": {"Pt": 0.26, "Ni": 0.98}}, "ground_state": {"method": "r²SCAN", "program": "dft", "energy_above_hull_meV_per_atom": 19, "magnetic_order": "ferromagnetic", "kind_of_order_is_decided_in_this_method": false}, "notes_on_the_results": {"notes": ["The cut breaks 27.3 Ni–Pt (2.61 to 2.62 Å), 13.6 Pt–Zn (2.67 Å), 10.2 Pt–Pt (2.76 Å), 6.8 Ni–Ni (2.76 Å) and 3.4 Zn–Zn (2.76 Å) bonds per nm², for the two new faces together.", "Another cut of this face gives 2.1 J/m², as the mean of its two sides.", "Another cut of this face gives 2.04 J/m².", "The remaining notes are on the crystal's structure and ground state.", "The magnetic order is undecided, since the lowest states are too close to rank with confidence."]}, "run_times": {"this_property": ["The learned potential PET-OMat, first guess at the structure, which DFT may not use (6 atoms): 15 s on 4 vCPUs (Intel Xeon).", "The learned potential PET-OMat, screening and relaxations of candidate slabs, 3 runs (at most 96 atoms): from 16 s (1 face) to 3.4 min (14 faces) on 16 vCPUs, summing to 4.6 min.", "r²SCAN relaxation in a fixed cell, 5 runs (spin-polarised, cell with vacuum): from 13 s (12 atoms, 98 k-points, 3 steps) to 4.6 min (30 atoms, 42 k-points, 5 steps) on 16 vCPUs, summing to 14 min.", "r²SCAN single point, 9 runs (spin-polarised): from 31 s (6 atoms, 2,880 k-points) to 5.0 min (48 atoms, 60 k-points, cell with vacuum) on 16 vCPUs, summing to 18 min.", "Together these used 9.8 vCPU-hours.", "These runs were for 5 cuts of its faces together."]}}